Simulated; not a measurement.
{"formula": "Mg2TiIr5B2", "space_group": "P4/mbm", "property": "electric field gradients and quadrupole couplings", "method": {"name": "r²SCAN", "program": "our DFT code", "known_error": "In our tests on 74 crystals, 83 quadrupole couplings of various elements lay typically 10% from the measured ones, and within 25% four times in five, though small ones can be far off."}, "notes": ["The gradients are for atoms at rest. Vzz is the tensor's principal value of largest size. A coupling is the size of eQVzz/h, for the isotope's tabulated quadrupole moment Q (Stone, IAEA, INDC(NDS)-0833, 2021). A site's number counts its element's sites in the structure's order. The gradients are calculated with harder PAW data than usual, which can change the gradients at elements other than Ir by about a tenth.", "Spin–orbit coupling is left out, which can move the gradients at and beside Ir. In our tests it moved some heavy elements' by next to nothing, and Bi's in Bi₂Se₃ by over half."], "caution": "Some of these results are doubtful; see the notes after them.", "values": {"sites": {"Mg": {"Vzz_1e21_V_per_m2": -0.35, "asymmetry": 0.26, "isotope": "25Mg", "quadrupole_coupling_size_MHz": 1.69, "highest_NQR_line_MHz": 0.501}, "Ti": {"Vzz_1e21_V_per_m2": -2.25, "asymmetry": 0.0, "isotope": "49Ti", "quadrupole_coupling_size_MHz": 13.4, "highest_NQR_line_MHz": 2.87}, "B": {"Vzz_1e21_V_per_m2": 0.21, "asymmetry": 0.69, "isotope": "11B", "quadrupole_coupling_size_MHz": 0.209, "highest_NQR_line_MHz": 0.112}}}, "structure": {"cell": {"a": 9.458, "c": 2.947}, "sites": [["Mg", "4g", 0.1771, 0.6771, 0], ["Ti", "2a", 0, 0, 0], ["Ir", "2c", 0, 0.5, 0.5], ["Ir", "8j", 0.071, 0.2164, 0.5], ["B", "4g", 0.3763, 0.8763, 0]], "relaxed_in": "r²SCAN", "starting_structure": "a calculated one from the Materials Project"}, "ground_state": {"method": "r²SCAN", "program": "our DFT code", "energy_above_hull_meV_per_atom": 8, "magnetic_order": "none"}, "notes_on_the_results": {"notes": ["At Ir1, a coarser mesh of k-points changes the gradient by 5%.", "At Ir2, a coarser mesh of k-points changes the gradient by 21%.", "By Löwdin's projections, Ir1's d orbitals hold 8.04 electrons, and dxy + dx²−y² − (dxz + dyz)/2 − dz² is +0.31, with z along the axis of Vzz; Ir2's d orbitals hold 8.09 electrons, and dxy + dx²−y² − (dxz + dyz)/2 − dz² is +0.25, with z along the axis of Vzz. These counts move charge from anions to cations, so they compare only between sites with like neighbours, and to about 0.03 electron. A positive imbalance makes Vzz more positive, but uneven p orbitals, which aren't counted, often outweigh it.", "The gradient at Ir1 and Ir2 is less sure than the known error says. In our repeats of gradients over 0.3 × 10²¹ V/m² that passed our other checks, our DFT code's and VASP's sizes differed by over a quarter at 17 of 48 sites of Ni and 12 of 44 of Ir, against 4% of all others.", "At Mg, Ti and B, a coarser mesh of k-points may change the gradient by up to a quarter, or by 0.04 × 10²¹ V/m² where it is small."]}, "run_times": {"this_property": ["Our DFT code, r²SCAN single point with electric field gradients, 2 runs (20 atoms, 800 eV cutoff): 37 s (324 k-points) and 52 s (700 k-points) on 16 vCPUs (AMD EPYC).", "Our DFT code, r²SCAN single point (20 atoms, 324 k-points): 19 s on 16 vCPUs (AMD EPYC).", "Together these used 29 vCPU-minutes."]}}